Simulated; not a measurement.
{"formula": "Pa2S5", "space_group": "C2/c", "property": "band gap", "method": {"name": "HSE06, without phonons or spin–orbit coupling, but for the values that name the coupling", "program": "dft", "known_error": "In our three tests on gaps that end in an empty f level, HSE06 without spin–orbit coupling lay 0 to 1.1 eV above the measured optical gap."}, "notes": ["HSE06's band edges were sought on its k-mesh, at points where the ground state's bands lie at or near their edges, and where its own levels pointed to a narrower gap. So a place that symmetry doesn't fix is usually taken from those bands, and is only rough.", "The change that spin–orbit coupling makes to the gap is from HSE06 made self-consistent with it.", "Coordinates of k are in the reciprocal axes of the conventional cell.", "The remaining notes are on the crystal's structure and ground state.", "Few compounds of Pa have been made, so a missing competing phase is likelier than usual."], "values": {"band_gap_eV": 1.05, "gap_type": "indirect, but nearly direct", "valence_top_at": "Γ", "conduction_bottom_at": "near k = (0, 0.46, 0)", "least_direct_gap_eV": 1.06, "least_direct_gap_at": "Γ", "band_gap_with_spin_orbit_eV": 0.94, "gap_type_with_spin_orbit": "direct, or nearly so", "least_direct_gap_with_spin_orbit_eV": 0.94}, "structure": {"cell": {"a": 14.452, "b": 6.212, "c": 6.915, "beta": 96.65}, "sites": [["Pa", "8f", 0.1135, 0.2225, 0.0907], ["S", "4e", 0, 0.9226, 0.25], ["S", "8f", 0.0873, 0.384, 0.4281], ["S", "8f", 0.2194, 0.0823, 0.8219]], "relaxed_in": "r²SCAN", "starting_structure": "a calculated one from the Alexandria database"}, "ground_state": {"method": "r²SCAN", "program": "dft", "energy_above_hull_meV_per_atom": 0, "band_gap_eV": 0.51, "band_gap_with_spin_orbit_eV": 0.39, "magnetic_order": "none"}, "notes_on_the_results": {"notes": ["The coupling changes the ground state's gap by at most a third, and on average narrows its direct gaps by under a third of the least one, so the bands are taken not to be inverted by it."]}, "run_times": {"this_property": ["HSE06 single point with band energies, 3 runs (14 atoms): from 82 s (15 k-points, bands at 6 k-points) to 2.2 min (50 k-points, bands at 5 k-points) on 16 vCPUs, summing to 5.0 min.", "HSE06+SOC single point with band energies (14 atoms, 30 k-points, bands at 2 k-points): 6.6 min on 32 vCPUs (Intel Xeon).", "Together these used 4.9 vCPU-hours."]}}